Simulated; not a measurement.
{"formula": "EuMg2Sb2", "space_group": "P-3m1", "property": "a calculation that gave no result", "of": "relaxed structure and ground state", "method": {"name": "PBE", "program": "VASP 6.6.1", "in_general": "The crystal is relaxed with density functional theory in VASP, a plane-wave PAW code, using PBE, a GGA functional, with spin. DFT starts from a learned potential's guess (PET-MAD or PET-OMat) where that lies near the starting structure, and from the starting structure too where the guess goes far. A few collinear magnetic orders are tried wherever a moment survives, and the relaxation keeps the starting symmetry unless such an order lowers it. All this is at 0 K, for perfectly ordered crystals, without zero-point energy, spin–orbit coupling, a Hubbard U or long-range dispersion forces. VASP gives the energies, forces and stresses, and our own optimiser moves the atoms and the cell, with the stress corrected for the finite cutoff."}, "notes": ["Its times may leave out other runs that it had begun."], "structure": {"relaxed_in": null, "starting_structure": "a measured one from the Crystallography Open Database", "before_relaxation": {"space_group": "P-3m1", "cell": {"a": 4.695, "c": 7.724}, "sites": [["Eu", "1a", 0, 0, 0], ["Mg", "2d", "1/3", "2/3", 0.3692], ["Sb", "2d", "1/3", "2/3", 0.7471]]}}, "notes_on_the_results": {"notes": ["The electrons did not reach self-consistency."]}, "run_times": {"this_calculation": ["VASP, PBE single point, 9 runs (spin-polarised): from 2.2 min (5 atoms, 36 k-points, light settings) to 22 min (10 atoms, 225 k-points) on 16 vCPUs, summing to 62 min.", "VASP, PBE single point (20 atoms, 96 k-points, spin-polarised, light settings): 18 min on 32 vCPUs (Intel Xeon).", "The learned potential PET-OMat, finite-difference Hessian to precondition DFT's relaxation (5 atoms): 10 s on 4 vCPUs (AMD EPYC).", "VASP, PBE relaxation (5 atoms, 196 k-points, spin-polarised, 2 steps): 5.2 min on 16 vCPUs (AMD EPYC).", "VASP, PBE single point with band energies, with its SCF unconverged, 2 runs (5 atoms, 450 k-points, spin-polarised): 18 to 23 min each on 16 vCPUs (Intel Xeon).", "VASP, check of an input that wasn't run, unfinished: 1 s on 16 vCPUs (Intel Xeon).", "Together these used 38 vCPU-hours."]}}